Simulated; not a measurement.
{"formula": "Ca3ZnGa", "space_group": "Cmcm", "property": "optical response and colour of a metal", "method": {"name": "r²SCAN", "program": "dft", "known_error": "In our tests on 21 metals, its reflectance near 633 nm missed the measured one by 4 percentage points in the median, but by 19 to 28 in copper, TiN and AuAl₂, and in an earlier test by 38 in VN."}, "notes": ["The spectrum is that of independent particles, without local fields or spin–orbit coupling. The free electrons' damping isn't calculated, but taken as 0.1 eV. The transitions between bands are smeared by 0.1 eV, and their lifetimes, which would smooth peaks and dips, are left out.", "A reflectance is a flat surface's at normal incidence, and the colour is that of its mirror reflection in daylight. They and ε are means over polarisations. The film is free-standing and has that mean ε, and the sunlight is AM1.5G. The sphere is far smaller than the wavelength, and a value for a range is a mean over photon energy. The dip is the lowest clear local minimum from 390 to 750 nm, and its place is only rough.", "The lowest plasmon is taken as the first energy at which ε₁ rises through zero with an ε₂ under 2, or under 5 if that zero is sharp. The strongest peak of energy loss can lie far higher. Over 8 eV ε₁ often grazes zero, so the plasmon can be many eV wide, and another zero could have counted. Its energy hasn't been tested against measurement."], "structure": {"cell": {"a": 5.211, "b": 20.459, "c": 5.216}, "sites": [["Ca", "4c", 0, 0.0759, 0.25], ["Ca", "4c", 0, 0.2497, 0.25], ["Ca", "4c", 0, 0.4236, 0.25], ["Zn", "4c", 0, 0.6608, 0.25], ["Ga", "4c", 0, 0.8395, 0.25]], "relaxed_in": "r²SCAN", "starting_structure": "a calculated one from the Alexandria database"}, "values": {"unscreened_plasma_energy_of_free_electrons_eV": 3.73, "least_unscreened_plasma_energy_over_polarisations_eV": 3.58, "polarisation_of_plasmon_and_onset": "along b", "lowest_plasmon_eV": 10.93, "interband_onset_eV": null, "reflectance_percent": {"450 nm": 48, "550 nm": 60, "633 nm": 68, "650 nm": 69}, "permittivity_at_633_nm": {"ε1": -9.1, "ε2": 8.6}, "dip_in_reflectance": {"wavelength_nm": 450, "reflectance_percent": 48}, "interband_ε2": {"0.5 eV": 68, "0.75 eV": 44, "1 eV": 29, "1.25 eV": 21, "1.5 eV": 15, "2 eV": 8.0, "3 eV": 6.1, "5 eV": 4.3}, "plasmonic_quality_−ε1/ε2_at_633_nm": 1.1, "colour_CIELAB": {"L*": 82, "a*": 2, "b*": 10, "C*": 10}, "sunlight_absorbed_by_an_opaque_piece_percent": 33, "daylight_through_a_10_nm_film_percent": 45, "width_of_hyperbolic_range_eV": 0.0, "absorption_of_a_small_sphere_in_water_um2_per_um3": {"400 to 700 nm": 35, "700 to 1350 nm": 5.7}, "mean_interband_ε2_from_800_to_2500_nm": 33}, "ground_state": {"method": "r²SCAN", "program": "dft", "energy_above_hull_meV_per_atom": 31, "magnetic_order": "none"}, "notes_on_the_results": {"notes": ["The free electrons' plasma energy is 3.73 eV (3.6 along a, 4.0 along b and 3.6 along c). The plasmon is given for light polarised along b, where the crystal conducts best. That polarisation's ε₁ first rises through zero at 4.54 eV, but with an ε₂ of 3.9 that is too damped to count as a plasmon. With such a loss a zero counts only if its width is under a fifth of its energy, and this one's width is 3.65 eV. The lowest zero that is sharp, or has little loss, is the plasmon at 10.93 eV.", "For light polarised along b, the ε₂ of the transitions between bands is already over 1 at 0.3 eV, the lowest energy that is looked at, so no onset is given. A clear window, in which it stays under 1 just above the plasmon, is looked for only where the plasmon lies under 5 eV.", "At 633 nm, depending on the polarisation, it reflects 66% along a, 72% along b and 65% along c, a contrast of 7 points.", "The absorption of a small sphere of it in water has no strong, clear peak between 0.5 and 5 eV, but rises to 94 μm² per μm³ by 5 eV. The sphere's plasmon needs ε₁ near −3.5 and a small ε₂.", "From 4.54 eV to 4.64 eV, ε₁ is negative for one polarisation and positive for another. But to count as hyperbolic it has to be larger in size than ε₂ in both, and no such range is 0.05 eV wide. Within that stretch it comes nearest at 4.60 eV, where ε is −0.83 + 4.0i along a, 0.08 + 4.2i along b and −0.75 + 4.2i along c."]}, "run_times": {"this_property": ["r²SCAN single point with independent-particle optics (10 atoms, 280 k-points, 140-point k-mesh for the optics, 162 bands, k·p interpolation between the k-points): 2.8 min on 4 vCPUs (AMD EPYC)."]}}